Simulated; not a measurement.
{"formula": "V2Au3", "space_group": "P4/nmm", "property": "magnetocrystalline anisotropy and orbital moments", "method": {"name": "r²SCAN with spin–orbit coupling, in the projected form, by second variation, summed by tetrahedra", "program": "dft", "known_error": "On 20 ferromagnetic metals in our tests, given their measured structures and orders, it had the measured easy direction for 16 and the anisotropy constant within a factor of two for 10, but another order can reverse its sign. r²SCAN has no unique form for spins that can tilt. On 60 random magnets with small cells, in the DFT code but with smearing, older PAW data and coarser k-meshes, the spin–orbit part in its multicollinear form, which we trust less, differed from the projected form's by a median of 21%, and had the other sign for 6. In the projected form, second variation came within 10% of self-consistent runs for 56 of the 58 of those that had both."}, "notes": ["These values belong to the calculated collinear order, which may well not be the real one, and another order would have others.", "With so heavy an element, second variation can be a third off a self-consistent result.", "The anisotropy is for 0 K, and includes the dipolar energy. We haven't tested the orbital moments against measurements.", "The remaining notes are on the crystal's structure and ground state.", "r²SCAN can give a metal moments that are too large, or that the real one lacks, and can choose the wrong order.", "r²SCAN's large moments on V made several metals' volumes over 5% too large in our tests."], "structure": {"origin_choice": 2, "cell": {"a": 3.374, "c": 14.441}, "sites": [["V", "2c", 0.25, 0.25, 0.0531], ["V", "2c", 0.25, 0.25, 0.6501], ["Au", "2c", 0.25, 0.25, 0.2534], ["Au", "2c", 0.25, 0.25, 0.4468], ["Au", "2c", 0.25, 0.25, 0.856]], "relaxed_in": "r²SCAN", "starting_structure": "a calculated one from the Open Quantum Materials Database"}, "values": {"anisotropy_constant_MJ_per_m3": -1.52, "anisotropy_energy_meV_per_magnetic_atom": -0.39, "easy_plane_at_right_angles_to": "c", "direction_is_clear_of_the_k_point_error": true, "orbital_moments_μB": {"spins along c": {"V1": 0.073, "V2": 0.06, "Au1": 0.001, "Au2": 0.001}, "spins along a": {"V1": -0.022, "V2": -0.044, "Au1": 0.003, "Au2": 0.004}}}, "ground_state": {"method": "r²SCAN", "program": "dft", "energy_above_hull_meV_per_atom": 33, "magnetic_order": "antiferromagnetic"}, "notes_on_the_results": {"notes": ["In the calculated order, spins are opposed in all of the V1–V1 pairs at 2.84 Å and in none at 3.37 Å. An element's sites are numbered as they come in the structure. The real crystal's pattern can be another.", "Spin–orbit coupling is added to the collinear state by second variation. In r²SCAN the spin moments within atomic spheres are V1 ±1.89, V2 ±2.13, Au2 ±0.03 μB.", "The spins lie in the plane at right angles to c. Along c they cost 0.389 meV per magnetic atom more, so K = −1.52 MJ/m³, to within about 0.16 from the k-points and how they are summed.", "In meV per magnetic atom, the energy along a less that along c is made of −0.275 from spin–orbit coupling in second variation with smearing, −0.082 from removing the smearing and −0.032 from the dipolar fields between the atoms (without a sample's shape). Half the change in each element's spin–orbit energy is V −0.458, Au +0.122. That splits what two elements cause together equally between them, and would add up to the first part if second order were exact.", "Orbital moments are means over a site's atoms, projected on orthogonalised (Löwdin) atomic orbitals, in second variation, and positive where parallel to the atom's spin.", "The dipolar part is summed over the spin density of the run without spin–orbit coupling. It leaves out each atom's field on itself, taking an atom to be all the points that lie nearest to it.", "In its projected form, r²SCAN sees the spin density only along the direction that is being tested, so a tilt of the spins away from that direction has no exchange field.", "The finest k-mesh has 9,801 points. The directions' energies are summed on it by tetrahedra, which have no smearing but converge more slowly with the k-mesh. The density, the spin and orbital moments and the elements' shares have a Gaussian smearing of 0.1 eV. The PAW data and the cutoff, of 462 eV, are the defaults of the DFT code."]}, "run_times": {"this_property": ["r²SCAN single point (10 atoms, 363 k-points, spin-polarised): 64 s on 4 vCPUs (Intel Xeon).", "NumPy and SciPy, dipolar sum over the spin density: 6 s on 4 vCPUs (Intel Xeon).", "r²SCAN single point with force-theorem magnetic anisotropy, continued from the converged state, 2 runs (10 atoms, 363 k-points, spin-polarised): 6.3 min (2,904-point k-mesh for the non-self-consistent bands) and 14 min (9,801-point k-mesh for the non-self-consistent bands) on 4 vCPUs (Intel Xeon).", "Together these used 86 vCPU-minutes."]}}